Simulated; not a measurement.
{"formula": "Ag2Au2Zn5", "space_group": "C2/m", "property": "orbital make-up of the electronic states", "method": {"name": "r²SCAN, with Löwdin's projections of the states", "program": "our DFT code", "known_error": "In our tests on 61 crystals, our DFT code and VASP agreed within 0.05 eV on a centre and 1 point on a share nine times in ten, but another choice of orbitals often changes a share by 10 to 60% of itself, and typically moves a centre by 0.1 eV, or by 0.3 for an early metal's d and 0.7 for a metal's p."}, "notes": ["Our DFT code projects the states on free atoms' orbitals, made orthogonal by Löwdin's method, and our own script averages over energy, so counts and shares are approximate.", "A shell's centre is the mean energy of the middle 80% of its filled states, over all its element's atoms, and its marks are the means around their 10% and 90% points. Its count includes its share of the bonds, so a formally empty shell has one too.", "In our tests against measurement (in arXiv:1505.05245 and arXiv:2007.11150), r²SCAN put the d states of Zn and Cd 1.6 to 3.2 eV too high.", "Energies are from the Fermi level, and states are counted down to −12 eV, or −17 for Zn 3d. A shell may have gaps between its marks, so its centre is a mean and needn't be a level. Weight in a distant band can pull a mark far out, and the centre too.", "Densities of states are of both spins, and are converged to about 5%, except beside narrow peaks and in dips. Those at the Fermi level are averaged over about 0.1 eV, so beside a steep edge they take in its tail.", "These states are calculated without spin–orbit coupling, which would split Au 5d."], "caution": "Some of these results are doubtful; see the notes after them.", "structure": {"cell": {"a": 22.697, "b": 4.379, "c": 2.879, "beta": 93.83}, "sites": [["Ag", "4i", 0.1086, 0, 0.6646], ["Au", "4i", 0.3324, 0, 0.7996], ["Zn", "2a", 0, 0, 0], ["Zn", "4i", 0.2312, 0, 0.2417], ["Zn", "4i", 0.4469, 0, 0.7721]], "relaxed_in": "r²SCAN", "starting_structure": "a calculated one from the Alexandria database"}, "values": {"filled_shells": {"Ag 4d": {"electrons_per_atom": 9.9, "centre_eV": -5.03, "lower_mark_eV": -6.4, "upper_mark_eV": -3.7}, "Au 5d": {"electrons_per_atom": 9.8, "centre_eV": -4.93, "lower_mark_eV": -6.8, "upper_mark_eV": -3.4}, "Zn 3d": {"electrons_per_atom": 10.0, "centre_eV": -7.79, "lower_mark_eV": -8.3, "upper_mark_eV": -7.1}}, "states_at_the_fermi_level_per_eV_per_atom": 0.24, "mean_states_per_eV_per_atom_in_ranges_from_the_fermi_level": {"−1.5 to 0 eV": 0.27, "−0.3 to 0 eV": 0.27, "0 to 0.3 eV": 0.23, "0 to 1.5 eV": 0.23}, "shares_at_the_fermi_level_percent": {"Au 5d": 5, "Ag 4d": 3, "Zn 3d": 1, "the rest": 90}, "states_at_the_fermi_level_per_eV_per_atom_of_its_element": {"Ag 4d": 0.036, "Au 5d": 0.057, "Zn 3d": 0.005}}, "ground_state": {"method": "r²SCAN", "program": "our DFT code", "energy_above_hull_meV_per_atom": 68, "magnetic_order": "none"}, "notes_on_the_results": {"notes": ["Within 1.5 eV of the Fermi level the density of states, per eV and atom and averaged over about 0.1 eV, is highest (0.30) at −0.60 eV. Within 1.5 eV of the Fermi level it is lowest (0.21) at +0.85 eV.", "The rest of the states lies in shells that aren't named, such as most elements' outer s, or in no orbital, as between the atoms. At the Fermi level it is so large that the named shells are a poor description. Most metals' empty p shells aren't projected on, so their neighbours' counts and shares take in part of that weight.", "The remaining notes are on the crystal's structure and ground state.", "The crystal's relaxation began in space group P-1 with 9 atoms in the primitive cell, and ended within 0.03 Å of the higher symmetry of space group C2/m."]}, "run_times": {"this_property": ["Our DFT code, r²SCAN single point with density of states (9 atoms, 384 k-points, 2,070-point k-mesh for the density of states): 56 s on 16 vCPUs (AMD EPYC)."]}}